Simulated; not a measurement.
{"material": "amorphous SiO₂/largely crystalline HfO₂ with an oxide layer of 75% Ga and 25% Y", "family": "dipole layers between amorphous silica and largely crystalline hafnia", "design": {"dopant": "Ga", "codopant": "Y", "share": 25}, "added_cations_1e14_per_cm2": {"Ga": 5.44, "Y": 1.81}, "method": "Learned potentials made this structure. NEP89 quenched the two films, and PET-MAD relaxed them, and then, with every mass set to 25 u, melted the middle of the stack at 5000 K, held it at 3200 K for 4.5 ps, cooled it to 1400 K in 9 ps and then to 100 K, and relaxed it. r²SCAN at 500 eV (PAW, Γ point, dipole correction) then relaxed it for up to 12 steps, towards 0.12 eV/Å. Atoms tagged 0 stayed where the potentials put them, and those tagged 2 moved as one body. The undoped stacks' and crystalline oxides' values were calculated beforehand in the DFT code, with the same PAW files. A threshold shift is the vacuum step of a blank, which is the same stack with a layer of HfO₂, less this stack's.", "check_against_measurements": "This method missed its check: for six elements, differences between mean shifts were 0.32 V off, where 0.25 was allowed and predicting no change gives 0.44. That supports a large change's direction, and not its size. The other quantities are unchecked. No measured shift was compared for Ga. Measured with Y alone, in other stacks: −0.14 V for 0.1 nm of its oxide, and −0.22 V for 0.7 nm (Zheng et al., IEEE Transactions on Electron Devices, 2022).", "limits": "There is no silicon channel, gate metal or fixed charge, and the layer was put at the interface by hand. The potentials have no explicit long-range electrostatics. PET-MAD's energies favour large dipoles more than r²SCAN's do, so it probably exaggerates differences between layers. The slab's free faces can set its gap. The melt's height is fixed by an assumed volume for each oxide, which the added thickness mostly repeats.", "note": "This is one small glass. Its step scatters from glass to glass by 0.6 to 1.2 V, depending on the layer, so only the mean of many is a prediction. A state's shares are as the DFT code divides it among the atoms, and another division would give other shares.", "zero_of_the_shifts": "The blank only adds HfO₂ to HfO₂, which should shift nothing, yet its vacuum step lies 0.26 ± 0.05 V from that of the stack with no layer, for an unknown cause. So the zero of these shifts is unsure by about that much, and those from the blank were mostly more negative than the measured ones. This layer's mean shift is negative from the blank and positive from the stack with no layer, so the calculation doesn't show which way it moves a threshold.", "threshold_shift_of_all_cells_V": {"mean": -0.03, "standard_error": 0.063, "cells": 128, "mean_from_the_stack_with_no_layer": 0.234}, "r2SCAN": {"vacuum_step_hafnia_less_silica_eV": -0.95, "slab_gap_eV": 4.151, "highest_filled_state_shares": {"O": 0.95, "Si": 0.0, "Hf": 0.03, "Ga": 0.01, "Y": 0.01}, "lowest_empty_state_shares": {"O": 0.4, "Si": 0.0, "Hf": 0.59, "Ga": 0.01, "Y": 0.0}, "threshold_shift_V": -0.317, "largest_force_left_eV_per_angstrom": 0.079, "dopants": {"Ga": {"effective_coordination_number": 4.24, "oxygen_bond_angstrom": 1.868, "share_of_its_oxygens_on_Si": 0.35, "share_of_its_oxygens_on_Hf": 0.5}, "Y": {"effective_coordination_number": 5.81, "oxygen_bond_angstrom": 2.298, "share_of_its_oxygens_on_Si": 0.17, "share_of_its_oxygens_on_Hf": 0.75}}, "Si_O_Si_bridges": 42, "oxygens_on_one_Si": 11, "O_O_bonds": 0}, "structure_from_the_learned_potentials": {"cell_angstrom": [10.5, 10.5, 29.0], "elements": "O O Si O O O O O O Si Si O Si Si Si O O O Si O O O Si O O O Si Si O O Si O O O Si O Si O O Si O O O O O Si O Si O Si Si O O Si Si Si O O O O O Si O O O O Si Si O O O O Hf O O Hf Hf O O Hf O O O Hf O O O O O O O O O Hf O O O Hf Hf O O Hf O Hf O O Hf O Hf O Hf O O O Hf O Hf Hf O O O O O Hf Hf O Hf Hf Hf Hf O O O O O O Hf O O O O Hf O O Ga Y Ga O O O O Ga O Ga Ga O O O O Ga Y O O O", "tags": "01111011100000101111101111100001011011100010001001100011011011101101010121122121111122211211222211222111122221212111122222112112111111221122222211111111111111111111", "positions_angstrom": [[4.499, 5.243, 8.251], [2.094, 2.718, 9.841], [5.735, 3.134, 13.857], [5.644, 6.623, 15.211], [1.726, 8.119, 11.055], [5.368, 9.921, 8.081], [4.652, 4.065, 14.567], [10.35, 10.027, 10.587], [8.814, 5.091, 11.244], [0.792, 3.009, 8.902], [7.914, 2.068, 6.628], [8.447, 5.785, 8.761], [2.76, 0.124, 5.887], [0.438, 2.083, 6.117], [7.698, 5.76, 10.222], [2.792, 8.955, 5.474], [1.03, 5.354, 11.471], [9.99, 5.284, 13.652], [10.087, 5.669, 12.088], [7.439, 7.218, 10.88], [9.8, 7.417, 11.914], [0.823, 3.657, 5.732], [3.377, 8.393, 11.021], [5.995, 1.35, 10.02], [7.834, 0.131, 14.227], [8.168, 9.41, 11.908], [2.361, 2.172, 11.355], [3.788, 9.513, 8.275], [1.086, 4.467, 8.183], [6.609, 2.054, 5.622], [2.963, 7.455, 6.305], [4.284, 7.17, 10.361], [4.731, 3.863, 5.997], [5.542, 2.964, 12.227], [4.636, 5.657, 9.833], [4.02, 1.155, 5.469], [2.572, 4.906, 11.927], [9.438, 3.619, 16.094], [7.538, 7.492, 13.606], [8.201, 5.135, 7.304], [9.337, 1.757, 5.874], [6.716, 5.608, 6.735], [1.043, 1.364, 11.823], [8.079, 3.522, 7.332], [2.84, 0.066, 7.506], [6.01, 0.874, 8.497], [6.19, 5.181, 10.149], [5.057, 2.26, 6.155], [9.622, 5.495, 6.534], [10.154, 1.144, 11.004], [5.319, 1.546, 11.477], [3.342, 8.028, 7.782], [1.396, 0.926, 5.427], [5.08, 5.308, 6.722], [0.417, 8.872, 11.62], [7.161, 7.159, 15.208], [7.493, 1.018, 7.818], [3.72, 1.301, 11.421], [3.133, 5.858, 13.058], [1.676, 6.366, 6.321], [3.544, 4.799, 10.634], [8.115, 7.868, 12.178], [10.081, 2.371, 9.885], [4.261, 6.503, 5.924], [3.53, 9.553, 9.878], [7.261, 3.584, 14.043], [0.707, 5.04, 6.671], [7.759, 0.286, 12.638], [0.707, 1.94, 7.699], [2.456, 3.374, 12.435], [5.08, 1.998, 7.768], [6.181, 0.468, 12.316], [9.176, 4.8, 22.034], [5.542, 10.237, 19.699], [7.675, 9.775, 18.231], [3.924, 2.213, 23.14], [7.424, 2.214, 23.142], [2.157, 2.336, 19.362], [5.673, 6.162, 23.514], [3.817, 5.838, 14.94], [2.211, 10.3, 19.948], [3.604, 10.439, 17.816], [5.958, 7.55, 19.11], [9.336, 8.933, 17.428], [0.42, 8.936, 21.758], [9.177, 3.358, 23.564], [3.924, 8.936, 21.755], [3.905, 7.922, 17.826], [5.594, 2.294, 19.823], [3.928, 6.214, 21.556], [7.416, 5.054, 17.946], [0.355, 4.972, 17.821], [7.418, 8.934, 21.756], [9.168, 10.048, 22.041], [7.422, 6.216, 21.556], [9.169, 0.914, 23.514], [2.198, 5.055, 19.737], [0.5, 6.289, 19.359], [5.672, 10.052, 22.044], [7.428, 3.685, 21.748], [2.173, 3.355, 23.557], [0.492, 1.053, 19.476], [4.147, 2.635, 17.738], [5.809, 3.722, 18.44], [9.121, 7.488, 18.897], [0.424, 6.216, 21.554], [5.676, 4.802, 22.033], [5.673, 0.917, 23.52], [0.421, 7.459, 23.144], [10.09, 8.409, 15.616], [3.922, 7.46, 23.144], [2.237, 10.307, 14.981], [9.168, 8.604, 23.568], [5.721, 5.086, 19.962], [2.38, 3.935, 17.861], [2.247, 7.563, 19.792], [7.526, 6.36, 19.445], [0.422, 2.212, 23.138], [2.172, 6.16, 23.51], [3.926, 3.684, 21.746], [2.172, 0.913, 23.511], [0.42, 0.965, 21.555], [2.357, 5.073, 16.09], [7.297, 0.91, 19.369], [7.419, 7.46, 23.145], [1.813, 2.445, 16.492], [4.072, 6.523, 19.367], [2.172, 10.047, 22.039], [5.632, 9.203, 17.668], [2.213, 8.936, 18.351], [2.548, 7.501, 15.049], [9.238, 5.019, 19.89], [10.16, 2.379, 18.267], [0.82, 7.547, 17.692], [3.93, 0.965, 21.557], [2.172, 8.603, 23.567], [3.884, 1.23, 19.413], [7.249, 8.376, 16.307], [7.42, 0.966, 21.558], [0.424, 3.685, 21.744], [5.669, 8.606, 23.573], [2.176, 4.799, 22.033], [9.172, 6.162, 23.512], [5.675, 3.36, 23.559], [0.017, 2.128, 16.396], [0.605, 6.397, 15.797], [8.589, 4.511, 14.749], [5.362, 1.702, 14.57], [0.428, 10.061, 18.082], [3.809, 8.816, 12.506], [5.996, 0.624, 16.991], [3.376, 8.978, 14.298], [8.346, 6.114, 15.607], [9.051, 3.935, 18.044], [0.43, 9.895, 14.828], [9.162, 0.277, 20.012], [7.596, 2.626, 18.342], [4.842, 9.562, 15.358], [0.439, 9.42, 13.085], [6.339, 0.234, 15.206], [3.648, 1.239, 15.987], [9.931, 0.568, 15.779], [4.172, 5.096, 17.966], [8.827, 1.317, 11.944]]}, "structure_after_r2SCAN": {"cell_angstrom": [10.5, 10.5, 29.0], "elements": "O O Si O O O O O O Si Si O Si Si Si O O O Si O O O Si O O O Si Si O O Si O O O Si O Si O O Si O O O O O Si O Si O Si Si O O Si Si Si O O O O O Si O O O O Si Si O O O O Hf O O Hf Hf O O Hf O O O Hf O O O O O O O O O Hf O O O Hf Hf O O Hf O Hf O O Hf O Hf O Hf O O O Hf O Hf Hf O O O O O Hf Hf O Hf Hf Hf Hf O O O O O O Hf O O O O Hf O O Ga Y Ga O O O O Ga O Ga Ga O O O O Ga Y O O O", "tags": "01111011100000101111101111100001011011100010001001100011011011101101010121122121111122211211222211222111122221212111122222112112111111221122222211111111111111111111", "positions_angstrom": [[4.499, 5.243, 8.251], [2.114, 2.719, 9.822], [5.97, 3.417, 13.67], [5.844, 6.844, 15.06], [1.821, 8.201, 11.039], [5.368, 9.921, 8.081], [4.816, 4.351, 14.245], [10.436, 10.14, 10.476], [8.848, 5.221, 11.241], [0.792, 3.009, 8.902], [7.914, 2.068, 6.628], [8.447, 5.785, 8.761], [2.76, 0.124, 5.887], [0.438, 2.083, 6.117], [7.71, 5.814, 10.208], [2.792, 8.955, 5.474], [1.071, 5.462, 11.253], [10.213, 5.539, 13.517], [10.179, 5.842, 11.941], [7.461, 7.314, 10.754], [9.866, 7.574, 11.696], [0.823, 3.657, 5.732], [3.468, 8.442, 10.998], [5.992, 1.312, 10.022], [8.043, 0.205, 14.101], [8.15, 9.553, 11.672], [2.372, 2.267, 11.366], [3.788, 9.513, 8.275], [1.086, 4.467, 8.183], [6.609, 2.054, 5.622], [2.963, 7.455, 6.305], [4.33, 7.204, 10.316], [4.731, 3.863, 5.997], [5.711, 3.066, 12.085], [4.671, 5.682, 9.818], [4.02, 1.155, 5.469], [2.562, 5.019, 11.854], [9.67, 3.839, 15.88], [7.711, 7.674, 13.452], [8.201, 5.135, 7.304], [9.337, 1.757, 5.874], [6.716, 5.608, 6.735], [1.049, 1.462, 11.83], [8.079, 3.522, 7.332], [2.84, 0.066, 7.506], [6.01, 0.874, 8.497], [6.216, 5.22, 10.155], [5.057, 2.26, 6.155], [9.622, 5.495, 6.534], [10.191, 1.225, 10.967], [5.363, 1.616, 11.474], [3.342, 8.028, 7.782], [1.396, 0.926, 5.427], [5.08, 5.308, 6.722], [0.5, 8.984, 11.507], [7.361, 7.381, 15.063], [7.493, 1.018, 7.818], [3.752, 1.427, 11.511], [3.051, 6.049, 12.949], [1.676, 6.366, 6.321], [3.598, 4.818, 10.63], [8.184, 8.02, 11.988], [10.081, 2.459, 9.872], [4.261, 6.503, 5.924], [3.565, 9.615, 9.869], [7.463, 3.982, 13.765], [0.707, 5.04, 6.671], [7.81, 0.37, 12.536], [0.707, 1.94, 7.699], [2.4, 3.508, 12.41], [5.08, 1.998, 7.768], [6.206, 0.564, 12.368], [9.505, 5.119, 21.792], [5.85, 10.524, 19.501], [7.994, 9.978, 18.069], [4.253, 2.533, 22.897], [7.753, 2.534, 22.899], [2.488, 2.624, 19.142], [6.002, 6.482, 23.272], [4.002, 6.095, 14.742], [2.544, 10.597, 19.719], [3.898, 10.717, 17.589], [6.26, 7.835, 18.924], [9.675, 9.248, 17.261], [0.749, 9.256, 21.516], [9.506, 3.677, 23.321], [4.253, 9.255, 21.513], [4.22, 8.188, 17.62], [5.913, 2.584, 19.563], [4.257, 6.534, 21.314], [7.716, 5.351, 17.72], [0.608, 5.271, 17.588], [7.747, 9.254, 21.514], [9.498, 10.368, 21.799], [7.751, 6.535, 21.314], [9.499, 1.234, 23.272], [2.51, 5.346, 19.48], [0.802, 6.589, 19.13], [6.001, 10.372, 21.802], [7.758, 4.005, 21.506], [2.502, 3.675, 23.315], [0.822, 1.348, 19.249], [4.437, 2.915, 17.486], [6.121, 4.006, 18.197], [9.456, 7.774, 18.715], [0.754, 6.536, 21.312], [6.006, 5.122, 21.79], [6.002, 1.237, 23.278], [0.75, 7.778, 22.902], [10.322, 8.638, 15.458], [4.252, 7.78, 22.902], [2.446, 10.585, 14.736], [9.497, 8.923, 23.326], [6.038, 5.372, 19.717], [2.682, 4.191, 17.653], [2.561, 7.849, 19.588], [7.84, 6.656, 19.212], [0.752, 2.532, 22.896], [2.501, 6.48, 23.268], [4.256, 4.004, 21.504], [2.501, 1.233, 23.269], [0.749, 1.285, 21.312], [2.604, 5.315, 15.9], [7.604, 1.187, 19.096], [7.748, 7.779, 22.903], [2.066, 2.694, 16.279], [4.378, 6.788, 19.135], [2.501, 10.367, 21.797], [5.937, 9.442, 17.505], [2.536, 9.203, 18.143], [2.802, 7.781, 14.941], [9.546, 5.309, 19.662], [10.492, 2.686, 18.062], [1.146, 7.826, 17.484], [4.259, 1.285, 21.315], [2.501, 8.922, 23.325], [4.21, 1.512, 19.172], [7.441, 8.612, 16.133], [7.749, 1.285, 21.315], [0.754, 4.005, 21.502], [5.998, 8.926, 23.331], [2.505, 5.119, 21.79], [9.502, 6.482, 23.27], [6.004, 3.679, 23.317], [0.271, 2.373, 16.194], [0.839, 6.645, 15.612], [8.813, 4.775, 14.585], [5.726, 2.064, 14.559], [0.779, 10.349, 17.869], [4.006, 8.895, 12.43], [6.368, 0.898, 16.931], [3.639, 9.239, 14.199], [8.573, 6.367, 15.451], [9.363, 4.23, 17.839], [0.644, 10.125, 14.656], [9.485, 0.587, 19.753], [7.929, 2.928, 18.126], [5.083, 9.913, 15.219], [0.458, 9.543, 12.962], [6.627, 0.532, 15.136], [3.876, 1.509, 15.778], [10.155, 0.782, 15.659], [4.475, 5.37, 17.724], [8.845, 1.422, 11.85]]}, "run_times": ["melt and quench of 2 cells with the learned potential PET-MAD, 64 runs (164 atoms): 2,656 to 9,174 s each on 4 vCPUs (AMD EPYC, Intel Xeon).", "r²SCAN relaxation, 128 runs (164 atoms): 116 to 869 s each on 16 vCPUs (AMD EPYC, Intel Xeon).", "HSE06 single point, 4 runs (164 atoms): 796 to 1,583 s each on 16 vCPUs (Intel Xeon)."]}